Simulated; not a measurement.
{"formula": "Co2Ni7Pt2", "space_group": "C2/m", "property": "plasma frequency and Fermi velocity", "method": {"name": "r²SCAN", "program": "The DFT code and BoltzTraP2 26.3.1", "known_error": "In our tests on 28 metals, its plasma frequencies missed the measured ones by 13% in the median and were mostly too high, most of all in the magnets Fe and FeSn, at 1.7 and 2.6 times the measured."}, "notes": ["BoltzTraP2 interpolated the bands from 8798 irreducible k-points. The sums over the Fermi surface are at 300 K, without spin–orbit coupling. The plasma frequency is Drude's, unscreened. All electrons are taken to have one mean free path λ, which isn't calculated. Correlations that make electrons heavier are left out.", "These are the figures of the magnetic order that is given, and can change much with that order.", "The remaining notes are on the crystal's structure and ground state.", "r²SCAN puts the magnetic metals Cr, Fe and Co too low in energy beside many of their compounds, so one that has been made can seem unstable, most of all where that element is among its competing phases.", "r²SCAN can give a metal moments that are too large, or that the real one lacks, and can choose the wrong order."], "values": {"plasma_frequency_eV": 5.09, "rms_fermi_velocity_1e5_m_per_s": 3.29, "resistivity_times_mean_free_path_1e-16_ohm_m2": 8.74, "lowest_plasma_frequency_eV": 4.8, "highest_plasma_frequency_eV": 5.44, "resistivity_times_mean_free_path_along_best_axis_1e-16_ohm_m2": 7.8, "resistivity_times_mean_free_path_along_worst_axis_1e-16_ohm_m2": 9.35, "spin_polarisation_of_current_percent": 49}, "structure": {"cell": {"a": 7.929, "b": 3.604, "c": 9.238, "beta": 105.84}, "sites": [["Co", "4i", 0.3608, 0, 0.5408], ["Ni", "2a", 0, 0, 0], ["Ni", "4i", 0.0895, 0, 0.6278], ["Ni", "4i", 0.1801, 0, 0.2846], ["Ni", "4i", 0.4601, 0, 0.1971], ["Pt", "4i", 0.2722, 0, 0.899]], "relaxed_in": "r²SCAN", "starting_structure": "a calculated one from the Alexandria database"}, "ground_state": {"method": "r²SCAN", "program": "dft", "energy_above_hull_meV_per_atom": 35, "magnetic_order": "ferromagnetic"}, "notes_on_the_results": {"notes": ["The plasma frequency is 5.44 eV along a, 5.00 normal to the ab plane and 4.80 along b, with a root mean square of 5.09.", "The resistivity times λ is 7.80 × 10⁻¹⁶ Ω m² at 12° from a, 9.27 at 12° from the normal to the ab plane and 9.35 along b, with a harmonic mean of 8.74.", "The mean plasma frequency is 4.39 eV for the majority spin and 2.56 eV for the minority spin, which add in squares. In these sums the two spins have 0.13 and 0.93 states per eV and atom, with root-mean-square velocities of 8.12 and 1.77 × 10⁵ m/s. With one relaxation time, the current's spin polarisation is 49%, in favour of the majority spin."]}, "run_times": {"this_property": ["r²SCAN single point with band energies, 47 runs (11 atoms, 784 k-points, spin-polarised): from 37 s to 73 s (both of those: bands at 352 k-points) on 16 vCPUs, summing to 40 min.", "BoltzTraP2, band interpolation and Boltzmann transport, 3 runs (11 atoms): from 33 s (20 bands, 148 irreducible k-points) to 44 s (21 bands, 466 irreducible k-points) on 4 vCPUs (AMD EPYC), summing to 2.0 min.", "BoltzTraP2, band interpolation and Boltzmann transport, 2 runs (11 atoms, 22 bands): 64 s (3,596 irreducible k-points) and 4.2 min (8,798 irreducible k-points) on 32 vCPUs.", "Together these used 14 vCPU-hours."]}}